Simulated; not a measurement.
{"formula": "SrYbZn2O2S2", "space_group": "P3m1", "property": "plasma frequency and Fermi velocity", "method": {"name": "r²SCAN", "program": "The DFT code and BoltzTraP2 26.3.1", "known_error": "In our tests on 28 metals, its plasma frequencies missed the measured ones by 13% in the median and were mostly too high, most of all in the magnets Fe and FeSn, at 1.7 and 2.6 times the measured."}, "notes": ["BoltzTraP2 interpolated the bands from 449 irreducible k-points. The sums over the Fermi surface are at 300 K, without spin–orbit coupling. The plasma frequency is Drude's, unscreened. All electrons are taken to have one mean free path λ, which isn't calculated. Correlations that make electrons heavier are left out.", "The remaining notes are on the crystal's structure and ground state.", "r²SCAN binds trivalent Yb too weakly, by about 0.6 eV for each Yb atom beyond its usual error, and divalent YbCl₂ by 0.4, in our tests against measurement."], "caution": "Some of these results are doubtful; see the notes after them.", "values": {"plasma_frequency_eV": 0.85, "rms_fermi_velocity_1e5_m_per_s": 1.55, "resistivity_times_mean_free_path_1e-16_ohm_m2": 250, "lowest_plasma_frequency_eV": 0.46, "highest_plasma_frequency_eV": 0.98, "resistivity_times_mean_free_path_along_best_axis_1e-16_ohm_m2": 181, "resistivity_times_mean_free_path_along_worst_axis_1e-16_ohm_m2": null}, "structure": {"cell": {"a": 3.829, "c": 11.428}, "sites": [["Sr", "1a", 0, 0, 0], ["Yb", "1b", "1/3", "2/3", 0.5029], ["Zn", "1c", "2/3", "1/3", 0.2779], ["Zn", "1c", "2/3", "1/3", 0.7611], ["O", "1c", "2/3", "1/3", 0.4446], ["O", "1c", "2/3", "1/3", 0.9267], ["S", "1a", 0, 0, 0.6828], ["S", "1b", "1/3", "2/3", 0.2018]], "relaxed_in": "r²SCAN", "starting_structure": "a calculated one from the Open Quantum Materials Database"}, "ground_state": {"method": "r²SCAN", "program": "dft", "energy_above_hull_meV_per_atom": 104, "magnetic_order": "none"}, "notes_on_the_results": {"notes": ["The plasma frequency is 0.98 eV in the ab plane and 0.46 along c, with a root mean square of 0.85. On their own k-mesh, these sums have 0.21 states per eV and atom at the Fermi level.", "The resistivity times λ is 181 × 10⁻¹⁶ Ω m² in the ab plane and 1000 along c, with a harmonic mean of 250. A product of over 999 isn't given as a value, since it is only rough, and the k-mesh's noise can make it far too low.", "r²SCAN puts ytterbium's filled 4f states too high, so the real crystal may be a semiconductor, with no Fermi surface.", "In this method it has few carriers, whose number rests on a slight overlap of the bands, so these figures are only rough.", "The remaining notes are on the crystal's structure and ground state.", "r²SCAN puts ytterbium's filled 4f states too high, which often closes a gap. In that functional the crystal's electrons nearly fill whole bands, so the real one may well be a semiconductor.", "Spin–orbit coupling takes the ground state's density of states at the Fermi level from 0.23 to 0.00 per eV per atom."]}, "run_times": {"this_property": ["r²SCAN single point with band energies (8 atoms, 400 k-points, bands at 69 k-points): 19 s on 4 vCPUs (Intel Xeon).", "r²SCAN single point with band energies, 4 runs (8 atoms, 400 k-points): from 14 s (bands at 320 k-points) to 24 s (bands at 449 k-points) on 16 vCPUs (Intel Xeon), summing to 72 s.", "BoltzTraP2, band interpolation and Boltzmann transport, 3 runs (8 atoms, 9 bands): from 7 s (69 irreducible k-points) to 8 s (449 irreducible k-points) on 4 vCPUs (AMD EPYC), summing to 22 s.", "Together these used 22 vCPU-minutes."]}}